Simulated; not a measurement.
{"material": "amorphous Mg₁O₀.₇₃N₀.₁₈ on InAlAs₂", "family": "amorphous insulators on silicon, germanium and other cubic channels", "design": {"channel": "InAlAs2", "host": "Mg", "guest": null, "share": 0.3, "nitrogen": 0.2}, "what": "one periodic stack of amorphous Mg₁O₀.₇₃N₀.₁₈ and InAlAs₂(001), with two interfaces", "formula": "Al24In24Mg98As40N20O80", "method": "A stack is periodic, with two abrupt interfaces on InAlAs₂(001), and has no native oxide, interlayer, hydrogen or fixed charge. Both of the channel's faces end in Al and In. The insulator has just enough extra anions to take the electrons of the faces' cut bonds. The channel is an unstrained, ordered cell of eight atoms, and not a random alloy. The insulator was melted and quenched between the faces by the learned potential PET-MAD, with every mass set to 25 u, under restraints that keep the channel whole, its back bonds free of anions, the anions apart and the film unpolarised. Then r²SCAN relaxed it for up to about eight steps at one k-point, with the channel's inner planes held, and lined up the two sides by the potentials at their atoms. The insulator's edges are medians over 6 cells of the glass alone, which PET-MAD quenched and r²SCAN relaxed. They are from PBE0 with 1/ε∞ of exact exchange, in one snapshot of PET-MAD's zero-point and 300 K vibrations. The channel's edges are HSE06's at r²SCAN's lattice, with the valence edge raised as spin–orbit coupling raises r²SCAN's. The code is our DFT code, but for the channel's lattice and spin–orbit shift and the glass's ε∞, which are VASP's.", "check_against_measurements": {"summary": "This method failed its check, against internal photoemission from one group on 12 channels and photoemission from seven groups on silicon. Between channels, a change in the insulator's conduction edge over the channel's valence edge was 0.68 eV off (root mean square), where 0.5 was allowed and predicting no change gives 0.70. A change of insulator was 0.69 eV off for electrons, against 0.64, and 0.87 for holes, against 0.92. Without silica, both were about twice as far off as predicting no change. Against internal photoemission, the conduction edges of insulators other than silica lay 0.5 eV too low on silicon, on average, and 0.5 eV too high on germanium. Barriers for holes were 0.7 eV too high on average, and Al₂O₃'s and HfO₂'s on silicon 0.9 to 2.3 eV too high. Nine of the alloy channels weren't compared, SiGe among them. The channel's gap, which the barrier for electrons subtracts, is unchecked, as are the density, the permittivity and the bonds.", "properties": {}}, "caveats": ["The potential feels no long-range field, and it sets where the ions near the interface end up, and so the interface's dipole. Melting eight pairs again in r²SCAN moved their mean barriers by up to 0.7 eV, and the standard errors leave that out.", "A stack has a gap if r²SCAN gives it over 0.3 eV at its one k-point. The others are averaged in, and the mean is unsound if they are the majority.", "By our own rule, a cell is partly crystallised if its cations' strongest Bragg peak is over half a perfect crystal's. Glassy ones have 0.15 to 0.4 of it, and some lie between.", "The hybrid's gaps of these glasses can miss those of real films by about 2 eV either way. Silica's is 9.9 eV against a measured 8.9 (Afanas'ev and Stesmans, 2000)."], "this_stack": {"electron_barrier_ev": 0.903, "hole_barrier_ev": 1.556, "r2scan_gap_at_one_k_point_ev": 1.629}, "mean_of_all_stacks": {"electron_barrier_ev": 0.876, "hole_barrier_ev": 1.582, "percent_with_a_gap": 100.0}, "partly_crystallised": false, "strongest_bragg_peak_of_the_cations": 0.147, "mean_atom_of_the_channel_faces": {"bonds_to_insulator_anions": 1.938, "bonds_to_insulator_cations": 0.875, "bonds_along_the_face": 0.0, "share_with_under_four_bonds": 0.062}, "largest_force_left_ev_angstrom": 0.084, "quench_ps": 14.1, "structure_from_learned_potential": {"lattice_angstrom": [[11.771, 0.0, 0.0], [0.0, 11.771, 0.0], [0.0, 0.0, 34.405]], "sites_fractional": [["Al", 0.9918, 0.0235, 0.4527], ["In", 0.2932, 0.2922, 0.4116], ["Al", 0.0243, 0.5146, 0.4301], ["In", 0.2263, 0.729, 0.4201], ["Al", 0.522, 0.0197, 0.4286], ["In", 0.7383, 0.253, 0.4275], ["Al", 0.4945, 0.4884, 0.4323], ["In", 0.7887, 0.7866, 0.4243], ["As", 0.1125, 0.3792, 0.3837], ["As", 0.3968, 0.1233, 0.3818], ["As", 0.1016, 0.8848, 0.3889], ["As", 0.3983, 0.6284, 0.3873], ["As", 0.6139, 0.3822, 0.3845], ["As", 0.8965, 0.1307, 0.391], ["As", 0.6201, 0.8789, 0.3862], ["As", 0.8999, 0.6319, 0.3851], ["Al", 0.9984, 0.247, 0.3426], ["In", 0.2441, 0.9942, 0.3435], ["Al", 0.0075, 0.7582, 0.3419], ["In", 0.2575, 0.5091, 0.342], ["Al", 0.5065, 0.2545, 0.3403], ["In", 0.7596, 0.0092, 0.3441], ["Al", 0.5053, 0.7524, 0.3425], ["In", 0.7561, 0.5078, 0.3433], ["As", 0.1142, 0.125, 0.2994], ["As", 0.3858, 0.375, 0.2994], ["As", 0.1142, 0.625, 0.2994], ["As", 0.3858, 0.875, 0.2994], ["As", 0.6142, 0.125, 0.2994], ["As", 0.8858, 0.375, 0.2994], ["As", 0.6142, 0.625, 0.2994], ["As", 0.8858, 0.875, 0.2994], ["Al", 0.0, 0.0, 0.2566], ["In", 0.25, 0.25, 0.2566], ["Al", 0.0, 0.5, 0.2566], ["In", 0.25, 0.75, 0.2566], ["Al", 0.5, 0.0, 0.2566], ["In", 0.75, 0.25, 0.2566], ["Al", 0.5, 0.5, 0.2566], ["In", 0.75, 0.75, 0.2566], ["As", 0.1142, 0.375, 0.2138], ["As", 0.3858, 0.125, 0.2138], ["As", 0.1142, 0.875, 0.2138], ["As", 0.3858, 0.625, 0.2138], ["As", 0.6142, 0.375, 0.2138], ["As", 0.8858, 0.125, 0.2138], ["As", 0.6142, 0.875, 0.2138], ["As", 0.8858, 0.625, 0.2138], ["Al", 0.0, 0.25, 0.1711], ["In", 0.25, 0.0, 0.1711], ["Al", 0.0, 0.75, 0.1711], ["In", 0.25, 0.5, 0.1711], ["Al", 0.5, 0.25, 0.1711], ["In", 0.75, 0.0, 0.1711], ["Al", 0.5, 0.75, 0.1711], ["In", 0.75, 0.5, 0.1711], ["As", 0.1142, 0.125, 0.1283], ["As", 0.3858, 0.375, 0.1283], ["As", 0.1142, 0.625, 0.1283], ["As", 0.3858, 0.875, 0.1283], ["As", 0.6142, 0.125, 0.1283], ["As", 0.8858, 0.375, 0.1283], ["As", 0.6142, 0.625, 0.1283], ["As", 0.8858, 0.875, 0.1283], ["Al", 0.9911, 0.0125, 0.087], ["In", 0.2504, 0.2474, 0.0874], ["Al", 0.9953, 0.5058, 0.0858], ["In", 0.2634, 0.7366, 0.0847], ["Al", 0.5134, 0.9884, 0.0855], ["In", 0.7434, 0.2523, 0.0827], ["Al", 0.5003, 0.4983, 0.0828], ["In", 0.7566, 0.7466, 0.0824], ["As", 0.1048, 0.371, 0.0476], ["As", 0.3963, 0.1212, 0.0492], ["As", 0.1183, 0.882, 0.0528], ["As", 0.3984, 0.6218, 0.0352], ["As", 0.6028, 0.3706, 0.0364], ["As", 0.8853, 0.1328, 0.0401], ["As", 0.625, 0.8669, 0.0354], ["As", 0.9032, 0.6297, 0.0355], ["Al", 0.9804, 0.2913, 0.9959], ["In", 0.2541, 0.9998, 0.0118], ["Al", 0.0278, 0.7928, 0.9985], ["In", 0.2472, 0.4811, 0.0061], ["Al", 0.4629, 0.241, 0.9955], ["In", 0.7949, 0.9664, 0.9978], ["Al", 0.5479, 0.7326, 0.981], ["In", 0.742, 0.5029, 0.9962], ["Mg", 0.5623, 0.8189, 0.7987], ["N", 0.3008, 0.8965, 0.6248], ["Mg", 0.096, 0.9943, 0.749], ["N", 0.6543, 0.63, 0.9587], ["O", 0.7967, 0.5791, 0.8776], ["Mg", 0.7126, 0.516, 0.8338], ["O", 0.9535, 0.7379, 0.8343], ["Mg", 0.1804, 0.0867, 0.8114], ["Mg", 0.2855, 0.9525, 0.6861], ["Mg", 0.4972, 0.9317, 0.5155], ["O", 0.8767, 0.923, 0.4618], ["O", 0.9855, 0.2329, 0.6629], ["Mg", 0.9707, 0.5787, 0.8628], ["Mg", 0.5042, 0.1788, 0.7002], ["O", 0.1895, 0.3519, 0.7035], ["N", 0.8833, 0.3988, 0.9675], ["Mg", 0.6928, 0.756, 0.662], ["O", 0.2257, 0.7733, 0.8094], ["Mg", 0.3629, 0.1547, 0.6413], ["Mg", 0.0063, 0.33, 0.7092], ["Mg", 0.7896, 0.7531, 0.8457], ["Mg", 0.5628, 0.8262, 0.8973], ["Mg", 0.3589, 0.6727, 0.6581], ["O", 0.2454, 0.5854, 0.8687], ["Mg", 0.7083, 0.0261, 0.6505], ["N", 0.0979, 0.9164, 0.6951], ["N", 0.4619, 0.8184, 0.9485], ["Mg", 0.9184, 0.306, 0.4908], ["Mg", 0.2724, 0.9414, 0.4831], ["O", 0.564, 0.5352, 0.4744], ["O", 0.2868, 0.0539, 0.8551], ["Mg", 0.8314, 0.432, 0.9057], ["Mg", 0.5792, 0.542, 0.7193], ["Mg", 0.1695, 0.6535, 0.5019], ["O", 0.9468, 0.2227, 0.8223], ["Mg", 0.1431, 0.8316, 0.6407], ["Mg", 0.8286, 0.516, 0.6748], ["N", 0.2721, 0.0124, 0.9511], ["Mg", 0.318, 0.8742, 0.7753], ["Mg", 0.2859, 0.8261, 0.9484], ["Mg", 0.1383, 0.2962, 0.6487], ["Mg", 0.4576, 0.0019, 0.9426], ["O", 0.932, 0.127, 0.4866], ["O", 0.4498, 0.4436, 0.9111], ["O", 0.521, 0.1514, 0.9611], ["Mg", 0.9309, 0.163, 0.7672], ["O", 0.0727, 0.1604, 0.7352], ["O", 0.1708, 0.6652, 0.6627], ["Mg", 0.0665, 0.5503, 0.6329], ["Mg", 0.2966, 0.8085, 0.5745], ["Mg", 0.4332, 0.0909, 0.7707], ["O", 0.7238, 0.8649, 0.8071], ["Mg", 0.5614, 0.5624, 0.9121], ["Mg", 0.6949, 0.0237, 0.7366], ["Mg", 0.0651, 0.0968, 0.6816], ["O", 0.3232, 0.568, 0.5113], ["O", 0.1891, 0.6193, 0.7468], ["Mg", 0.8776, 0.582, 0.4959], ["Mg", 0.0402, 0.7275, 0.5682], ["Mg", 0.7715, 0.0575, 0.4831], ["Mg", 0.4898, 0.6231, 0.8144], ["Mg", 0.5711, 0.3581, 0.8694], ["O", 0.3391, 0.9256, 0.5361], ["Mg", 0.215, 0.1843, 0.953], ["Mg", 0.7444, 0.2855, 0.7066], ["Mg", 0.7788, 0.4216, 0.7691], ["O", 0.5155, 0.7602, 0.657], ["O", 0.5178, 0.3164, 0.518], ["N", 0.409, 0.2533, 0.7497], ["O", 0.205, 0.2621, 0.8091], ["Mg", 0.227, 0.2155, 0.7452], ["Mg", 0.6443, 0.6542, 0.5061], ["Mg", 0.7305, 0.7165, 0.7475], ["Mg", 0.6537, 0.4129, 0.5065], ["Mg", 0.3114, 0.0392, 0.5739], ["O", 0.1784, 0.13, 0.5603], ["N", 0.1646, 0.4818, 0.9513], ["N", 0.0304, 0.2058, 0.9546], ["Mg", 0.5807, 0.2855, 0.7774], ["N", 0.7472, 0.2752, 0.489], ["O", 0.6988, 0.6337, 0.6138], ["Mg", 0.1954, 0.5962, 0.8054], ["O", 0.5605, 0.5269, 0.8539], ["Mg", 0.2959, 0.5452, 0.5674], ["O", 0.8281, 0.8221, 0.5604], ["N", 0.4736, 0.7708, 0.8502], ["Mg", 0.1656, 0.7552, 0.7152], ["O", 0.43, 0.3173, 0.8414], ["O", 0.4006, 0.5969, 0.608], ["O", 0.0417, 0.5227, 0.8105], ["O", 0.9569, 0.5891, 0.5922], ["O", 0.1262, 0.0229, 0.4755], ["Mg", 0.0296, 0.819, 0.9205], ["Mg", 0.0022, 0.5372, 0.9652], ["Mg", 0.1804, 0.3013, 0.5627], ["Mg", 0.9059, 0.886, 0.7039], ["N", 0.038, 0.9838, 0.8047], ["Mg", 0.5414, 0.6821, 0.5975], ["Mg", 0.4055, 0.7043, 0.5026], ["O", 0.9959, 0.6922, 0.5146], ["Mg", 0.9706, 0.043, 0.9448], ["O", 0.8733, 0.3098, 0.7423], ["Mg", 0.9459, 0.6431, 0.7835], ["Mg", 0.6171, 0.2884, 0.6374], ["Mg", 0.7213, 0.4593, 0.5916], ["O", 0.4337, 0.9727, 0.4649], ["Mg", 0.3647, 0.6162, 0.7457], ["Mg", 0.3874, 0.4179, 0.5045], ["Mg", 0.3127, 0.393, 0.9334], ["Mg", 0.3479, 0.3537, 0.7937], ["O", 0.1959, 0.8131, 0.8954], ["Mg", 0.5866, 0.0831, 0.5833], ["Mg", 0.4589, 0.3035, 0.5713], ["O", 0.5704, 0.4017, 0.5983], ["O", 0.1959, 0.682, 0.5629], ["O", 0.7234, 0.622, 0.699], ["Mg", 0.0866, 0.8386, 0.8312], ["O", 0.1306, 0.6002, 0.4476], ["O", 0.983, 0.6497, 0.919], ["Mg", 0.4567, 0.4614, 0.6384], ["Mg", 0.8591, 0.2488, 0.6274], ["O", 0.386, 0.3948, 0.4472], ["N", 0.5432, 0.7643, 0.5374], ["O", 0.0259, 0.9811, 0.8946], ["Mg", 0.4317, 0.9597, 0.8513], ["Mg", 0.958, 0.0662, 0.8484], ["O", 0.2617, 0.0374, 0.7625], ["Mg", 0.7991, 0.1736, 0.56], ["Mg", 0.0476, 0.3568, 0.8276], ["O", 0.7934, 0.0711, 0.853], ["O", 0.7881, 0.5823, 0.7884], ["Mg", 0.0804, 0.3449, 0.9189], ["O", 0.761, 0.3693, 0.6567], ["Mg", 0.7932, 0.243, 0.847], ["Mg", 0.8863, 0.8139, 0.5059], ["O", 0.6607, 0.8666, 0.7171], ["Mg", 0.3069, 0.7396, 0.859], ["O", 0.1913, 0.1351, 0.6438], ["Mg", 0.5958, 0.1841, 0.4986], ["N", 0.4515, 0.2923, 0.6588], ["O", 0.6107, 0.9412, 0.6114], ["O", 0.4284, 0.0386, 0.6801], ["O", 0.8627, 0.0187, 0.7429], ["N", 0.5663, 0.0097, 0.8873], ["Mg", 0.0744, 0.1381, 0.5168], ["O", 0.0443, 0.3093, 0.5293], ["O", 0.3334, 0.3033, 0.9812], ["O", 0.838, 0.3368, 0.5785], ["O", 0.3199, 0.3797, 0.5569], ["O", 0.6333, 0.1023, 0.4472], ["Mg", 0.8922, 0.9229, 0.6021], ["O", 0.14, 0.7481, 0.9673], ["O", 0.9979, 0.4905, 0.6831], ["O", 0.6441, 0.3896, 0.7367], ["N", 0.9321, 0.8794, 0.969], ["O", 0.4593, 0.947, 0.7947], ["O", 0.7773, 0.7112, 0.479], ["O", 0.7886, 0.0746, 0.9426], ["Mg", 0.3794, 0.4829, 0.86], ["O", 0.9375, 0.4573, 0.4656], ["N", 0.6541, 0.0403, 0.5305], ["Mg", 0.883, 0.9027, 0.7851], ["Mg", 0.6565, 0.0249, 0.8256], ["O", 0.0506, 0.8777, 0.5972], ["O", 0.6982, 0.3535, 0.8163], ["O", 0.7376, 0.8128, 0.8955], ["O", 0.2711, 0.776, 0.477], ["O", 0.7062, 0.1634, 0.6123], ["O", 0.6692, 0.1391, 0.6937], ["Mg", 0.9799, 0.4168, 0.5706], ["O", 0.2289, 0.2748, 0.9048], ["Mg", 0.6256, 0.1556, 0.9178], ["O", 0.7488, 0.5424, 0.5354], ["Mg", 0.1949, 0.9864, 0.8971], ["O", 0.8198, 0.8943, 0.6535], ["Mg", 0.1654, 0.6264, 0.9181], ["Mg", 0.0855, 0.0551, 0.5991], ["Mg", 0.1619, 0.5217, 0.7031], ["Mg", 0.8306, 0.2383, 0.9419], ["Mg", 0.4688, 0.9135, 0.6393], ["Mg", 0.6705, 0.8794, 0.5603], ["O", 0.6122, 0.1167, 0.7785], ["Mg", 0.3051, 0.2219, 0.8595], ["N", 0.4081, 0.5359, 0.6948], ["O", 0.3321, 0.8115, 0.7205], ["Mg", 0.5082, 0.795, 0.7149], ["O", 0.4334, 0.1409, 0.5882], ["O", 0.3541, 0.5227, 0.8001], ["Mg", 0.8132, 0.6608, 0.5754], ["N", 0.5367, 0.6813, 0.761], ["O", 0.9817, 0.4107, 0.8797], ["Mg", 0.748, 0.9761, 0.8975], ["O", 0.9219, 0.0889, 0.5901], ["N", 0.7175, 0.2975, 0.8998], ["O", 0.117, 0.404, 0.6059], ["Mg", 0.3711, 0.369, 0.7039], ["Mg", 0.7993, 0.6885, 0.9258], ["O", 0.9001, 0.7714, 0.7479]]}, "structure_after_r2scan": {"lattice_angstrom": [[11.771, 0.0, 0.0], [0.0, 11.771, 0.0], [0.0, 0.0, 34.405]], "sites_fractional": [["Al", 0.9818, 0.018, 0.4523], ["In", 0.2817, 0.2821, 0.4126], ["Al", 0.0147, 0.5109, 0.4301], ["In", 0.2185, 0.7236, 0.4202], ["Al", 0.5128, 0.0157, 0.4285], ["In", 0.7279, 0.2465, 0.4279], ["Al", 0.4836, 0.4837, 0.4324], ["In", 0.7824, 0.7825, 0.4248], ["As", 0.1057, 0.3746, 0.3841], ["As", 0.3918, 0.121, 0.3811], ["As", 0.0963, 0.8809, 0.3887], ["As", 0.3922, 0.6266, 0.3873], ["As", 0.6074, 0.38, 0.385], ["As", 0.8904, 0.1293, 0.3913], ["As", 0.6139, 0.8739, 0.3868], ["As", 0.8938, 0.6306, 0.3848], ["Al", 0.9945, 0.2436, 0.3424], ["In", 0.2403, 0.9906, 0.3438], ["Al", 0.0042, 0.755, 0.3418], ["In", 0.2531, 0.5039, 0.3426], ["Al", 0.5037, 0.253, 0.3405], ["In", 0.7554, 0.0048, 0.3449], ["Al", 0.5015, 0.7493, 0.3424], ["In", 0.7517, 0.5037, 0.3436], ["As", 0.1142, 0.125, 0.2994], ["As", 0.3858, 0.375, 0.2994], ["As", 0.1142, 0.625, 0.2994], ["As", 0.3858, 0.875, 0.2994], ["As", 0.6142, 0.125, 0.2994], ["As", 0.8858, 0.375, 0.2994], ["As", 0.6142, 0.625, 0.2994], ["As", 0.8858, 0.875, 0.2994], ["Al", 0.0, 0.0, 0.2566], ["In", 0.25, 0.25, 0.2566], ["Al", 0.0, 0.5, 0.2566], ["In", 0.25, 0.75, 0.2566], ["Al", 0.5, 0.0, 0.2566], ["In", 0.75, 0.25, 0.2566], ["Al", 0.5, 0.5, 0.2566], ["In", 0.75, 0.75, 0.2566], ["As", 0.1142, 0.375, 0.2138], ["As", 0.3858, 0.125, 0.2138], ["As", 0.1142, 0.875, 0.2138], ["As", 0.3858, 0.625, 0.2138], ["As", 0.6142, 0.375, 0.2138], ["As", 0.8858, 0.125, 0.2138], ["As", 0.6142, 0.875, 0.2138], ["As", 0.8858, 0.625, 0.2138], ["Al", 0.0, 0.25, 0.1711], ["In", 0.25, 0.0, 0.1711], ["Al", 0.0, 0.75, 0.1711], ["In", 0.25, 0.5, 0.1711], ["Al", 0.5, 0.25, 0.1711], ["In", 0.75, 0.0, 0.1711], ["Al", 0.5, 0.75, 0.1711], ["In", 0.75, 0.5, 0.1711], ["As", 0.1142, 0.125, 0.1283], ["As", 0.3858, 0.375, 0.1283], ["As", 0.1142, 0.625, 0.1283], ["As", 0.3858, 0.875, 0.1283], ["As", 0.6142, 0.125, 0.1283], ["As", 0.8858, 0.375, 0.1283], ["As", 0.6142, 0.625, 0.1283], ["As", 0.8858, 0.875, 0.1283], ["Al", 0.9906, 0.0128, 0.0869], ["In", 0.2481, 0.2495, 0.0876], ["Al", 0.9934, 0.5066, 0.0855], ["In", 0.2627, 0.7376, 0.085], ["Al", 0.5105, 0.9895, 0.0852], ["In", 0.7404, 0.2542, 0.0831], ["Al", 0.4977, 0.4991, 0.0822], ["In", 0.7515, 0.7501, 0.0827], ["As", 0.0965, 0.3661, 0.048], ["As", 0.3904, 0.1212, 0.0494], ["As", 0.1139, 0.8784, 0.0531], ["As", 0.3921, 0.6217, 0.0347], ["As", 0.5959, 0.3671, 0.0364], ["As", 0.8807, 0.133, 0.0407], ["As", 0.6154, 0.865, 0.0354], ["As", 0.8949, 0.6304, 0.0365], ["Al", 0.9701, 0.2906, 0.9959], ["In", 0.248, 0.9982, 0.0122], ["Al", 0.0182, 0.791, 0.9993], ["In", 0.2369, 0.4796, 0.0063], ["Al", 0.4517, 0.2402, 0.9955], ["In", 0.7858, 0.9665, 0.999], ["Al", 0.5348, 0.729, 0.9816], ["In", 0.7326, 0.5032, 0.997], ["Mg", 0.5448, 0.814, 0.7991], ["N", 0.2841, 0.8889, 0.6243], ["Mg", 0.0786, 0.9878, 0.7495], ["N", 0.6411, 0.6276, 0.9593], ["O", 0.7814, 0.5755, 0.8781], ["Mg", 0.6966, 0.5106, 0.8346], ["O", 0.9364, 0.7337, 0.8346], ["Mg", 0.1632, 0.0818, 0.8119], ["Mg", 0.2673, 0.9462, 0.6858], ["Mg", 0.4829, 0.9239, 0.5154], ["O", 0.8668, 0.9168, 0.462], ["O", 0.9686, 0.2251, 0.6634], ["Mg", 0.9552, 0.5751, 0.8634], ["Mg", 0.4862, 0.1706, 0.7012], ["O", 0.1715, 0.3451, 0.7045], ["N", 0.8708, 0.3967, 0.9683], ["Mg", 0.6754, 0.7484, 0.6635], ["O", 0.208, 0.7687, 0.8097], ["Mg", 0.3469, 0.148, 0.6417], ["Mg", 0.9878, 0.3198, 0.7101], ["Mg", 0.7732, 0.7479, 0.8467], ["Mg", 0.5474, 0.8232, 0.8977], ["Mg", 0.3431, 0.6621, 0.6583], ["O", 0.2294, 0.5822, 0.8695], ["Mg", 0.689, 0.0171, 0.6511], ["N", 0.0807, 0.9094, 0.6953], ["N", 0.4484, 0.8163, 0.9496], ["Mg", 0.9052, 0.3003, 0.4906], ["Mg", 0.2619, 0.9353, 0.4831], ["O", 0.5488, 0.5311, 0.4754], ["O", 0.2702, 0.0496, 0.8553], ["Mg", 0.8172, 0.4282, 0.9064], ["Mg", 0.5622, 0.5348, 0.7204], ["Mg", 0.1595, 0.6481, 0.5016], ["O", 0.9295, 0.2185, 0.823], ["Mg", 0.1279, 0.8232, 0.6403], ["Mg", 0.8091, 0.5062, 0.676], ["N", 0.2587, 0.01, 0.9511], ["Mg", 0.2998, 0.8693, 0.7754], ["Mg", 0.2719, 0.8244, 0.9487], ["Mg", 0.1219, 0.2877, 0.6499], ["Mg", 0.4434, 0.0002, 0.9425], ["O", 0.9212, 0.121, 0.4858], ["O", 0.4348, 0.4424, 0.9122], ["O", 0.505, 0.1499, 0.9605], ["Mg", 0.9137, 0.1556, 0.7681], ["O", 0.0546, 0.1536, 0.7355], ["O", 0.1528, 0.6567, 0.663], ["Mg", 0.0487, 0.5415, 0.6337], ["Mg", 0.2891, 0.7994, 0.574], ["Mg", 0.4147, 0.0857, 0.7723], ["O", 0.7067, 0.8592, 0.8081], ["Mg", 0.545, 0.562, 0.9129], ["Mg", 0.678, 0.0152, 0.7374], ["Mg", 0.0469, 0.0884, 0.682], ["O", 0.3094, 0.5584, 0.511], ["O", 0.1722, 0.613, 0.7472], ["Mg", 0.8661, 0.5763, 0.4959], ["Mg", 0.0288, 0.7175, 0.5681], ["Mg", 0.7607, 0.0515, 0.4834], ["Mg", 0.4731, 0.6182, 0.8151], ["Mg", 0.5548, 0.3558, 0.8708], ["O", 0.3257, 0.9206, 0.5363], ["Mg", 0.2026, 0.1824, 0.9543], ["Mg", 0.7247, 0.2772, 0.7076], ["Mg", 0.761, 0.4133, 0.7702], ["O", 0.4988, 0.7515, 0.6574], ["O", 0.5041, 0.3081, 0.5181], ["N", 0.3912, 0.247, 0.7509], ["O", 0.1871, 0.2575, 0.8102], ["Mg", 0.2096, 0.2091, 0.7456], ["Mg", 0.6332, 0.6483, 0.5067], ["Mg", 0.7132, 0.7093, 0.7483], ["Mg", 0.6403, 0.4061, 0.5066], ["Mg", 0.293, 0.0295, 0.5754], ["O", 0.1602, 0.1207, 0.5608], ["N", 0.1512, 0.4799, 0.9517], ["N", 0.0186, 0.2042, 0.9552], ["Mg", 0.5629, 0.2785, 0.7786], ["N", 0.7346, 0.2693, 0.4892], ["O", 0.6842, 0.6225, 0.6146], ["Mg", 0.1785, 0.5914, 0.8058], ["O", 0.545, 0.5233, 0.8547], ["Mg", 0.2818, 0.5367, 0.5671], ["O", 0.8105, 0.8127, 0.5607], ["N", 0.4565, 0.7661, 0.8509], ["Mg", 0.1498, 0.7483, 0.7153], ["O", 0.4133, 0.3137, 0.8426], ["O", 0.3856, 0.5878, 0.608], ["O", 0.0253, 0.5183, 0.8113], ["O", 0.9441, 0.5801, 0.5915], ["O", 0.1169, 0.0192, 0.4748], ["Mg", 0.0148, 0.8176, 0.922], ["Mg", 0.9894, 0.5343, 0.9655], ["Mg", 0.1648, 0.2918, 0.564], ["Mg", 0.8899, 0.8786, 0.7046], ["N", 0.0209, 0.9782, 0.8053], ["Mg", 0.5275, 0.6717, 0.5982], ["Mg", 0.397, 0.6901, 0.5015], ["O", 0.9849, 0.6868, 0.5142], ["Mg", 0.9582, 0.0425, 0.946], ["O", 0.8546, 0.3015, 0.7429], ["Mg", 0.9286, 0.6375, 0.7843], ["Mg", 0.5987, 0.2797, 0.6379], ["Mg", 0.7055, 0.4498, 0.5926], ["O", 0.4232, 0.9727, 0.465], ["Mg", 0.3476, 0.6079, 0.7462], ["Mg", 0.3733, 0.4087, 0.5041], ["Mg", 0.2984, 0.3903, 0.9341], ["Mg", 0.3302, 0.3485, 0.7947], ["O", 0.1791, 0.8118, 0.8953], ["Mg", 0.5683, 0.0743, 0.5834], ["Mg", 0.4428, 0.2952, 0.5711], ["O", 0.5538, 0.3932, 0.5985], ["O", 0.1851, 0.6758, 0.5622], ["O", 0.7064, 0.6142, 0.7], ["Mg", 0.0707, 0.8343, 0.8328], ["O", 0.1212, 0.5965, 0.4473], ["O", 0.9667, 0.6476, 0.9199], ["Mg", 0.4408, 0.4529, 0.6391], ["Mg", 0.8408, 0.24, 0.6288], ["O", 0.3766, 0.3879, 0.4466], ["N", 0.5281, 0.7558, 0.538], ["O", 0.0105, 0.9806, 0.8956], ["Mg", 0.4146, 0.954, 0.8519], ["Mg", 0.9416, 0.0618, 0.849], ["O", 0.2437, 0.0329, 0.7629], ["Mg", 0.7821, 0.1643, 0.5618], ["Mg", 0.0305, 0.3521, 0.8282], ["O", 0.7772, 0.0666, 0.854], ["O", 0.772, 0.5742, 0.7888], ["Mg", 0.0677, 0.343, 0.9194], ["O", 0.7421, 0.3605, 0.6577], ["Mg", 0.7763, 0.2382, 0.848], ["Mg", 0.8732, 0.8074, 0.5067], ["O", 0.6427, 0.859, 0.7174], ["Mg", 0.2897, 0.736, 0.8592], ["O", 0.1748, 0.1267, 0.6447], ["Mg", 0.5837, 0.1766, 0.4985], ["N", 0.4346, 0.2848, 0.6599], ["O", 0.5926, 0.933, 0.6117], ["O", 0.4111, 0.0312, 0.6803], ["O", 0.8461, 0.0108, 0.7435], ["N", 0.5507, 0.006, 0.8873], ["Mg", 0.0642, 0.1336, 0.5153], ["O", 0.0312, 0.3031, 0.5292], ["O", 0.3209, 0.3024, 0.9822], ["O", 0.8229, 0.3283, 0.5798], ["O", 0.3034, 0.3707, 0.5567], ["O", 0.6255, 0.0964, 0.4468], ["Mg", 0.874, 0.9123, 0.603], ["O", 0.128, 0.7463, 0.9671], ["O", 0.9781, 0.4824, 0.6837], ["O", 0.6261, 0.3821, 0.7378], ["N", 0.9238, 0.8809, 0.9706], ["O", 0.4406, 0.9409, 0.7953], ["O", 0.7658, 0.7048, 0.4789], ["O", 0.7746, 0.0718, 0.9438], ["Mg", 0.3634, 0.4796, 0.8609], ["O", 0.9269, 0.4524, 0.4651], ["N", 0.6395, 0.0321, 0.5306], ["Mg", 0.8671, 0.8952, 0.7859], ["Mg", 0.6399, 0.019, 0.8269], ["O", 0.0323, 0.8676, 0.5974], ["O", 0.6805, 0.3477, 0.8174], ["O", 0.723, 0.8094, 0.8964], ["O", 0.265, 0.7692, 0.4767], ["O", 0.6865, 0.1554, 0.6129], ["O", 0.6515, 0.1304, 0.6945], ["Mg", 0.9645, 0.4077, 0.5711], ["O", 0.2157, 0.2716, 0.9057], ["Mg", 0.6109, 0.152, 0.9179], ["O", 0.7361, 0.5351, 0.5355], ["Mg", 0.1789, 0.9847, 0.8977], ["O", 0.8021, 0.8854, 0.6545], ["Mg", 0.1508, 0.6249, 0.9188], ["Mg", 0.066, 0.0468, 0.5994], ["Mg", 0.1395, 0.5143, 0.7045], ["Mg", 0.8135, 0.2361, 0.9438], ["Mg", 0.4511, 0.9045, 0.64], ["Mg", 0.6538, 0.871, 0.5608], ["O", 0.5949, 0.1098, 0.7795], ["Mg", 0.2887, 0.2175, 0.8601], ["N", 0.3934, 0.5287, 0.6951], ["O", 0.3143, 0.8064, 0.7207], ["Mg", 0.4906, 0.7872, 0.7154], ["O", 0.4155, 0.1335, 0.5884], ["O", 0.3373, 0.5173, 0.8008], ["Mg", 0.7988, 0.6515, 0.5765], ["N", 0.5196, 0.6749, 0.7616], ["O", 0.9673, 0.4077, 0.8806], ["Mg", 0.734, 0.9724, 0.8988], ["O", 0.9023, 0.0786, 0.5921], ["N", 0.7023, 0.2948, 0.9009], ["O", 0.1002, 0.3942, 0.607], ["Mg", 0.3542, 0.3624, 0.7049], ["Mg", 0.7836, 0.6842, 0.9262], ["O", 0.8831, 0.7646, 0.7487]]}, "definitions": "The barrier for holes is the channel's valence edge less the insulator's, and that for electrons is the insulator's conduction edge less the channel's. By our own rule, the glass's valence edge passes over one filled level for every 20 anions, which in oxides usually puts it 0.2 to 0.7 eV under the highest, and with nitrogen can put it further. Its conduction edge passes over up to as many empty levels that are spread over fewer than ten atoms.", "run_times": ["r²SCAN and HSE06 on the channel's crystal in our DFT code (8 atoms): 322 s on 16 vCPUs (Intel Xeon).", "melt, quench and vibrations of the glass with PET-MAD, 6 runs (136 atoms): 2,658 to 3,147 s each on 4 vCPUs (AMD EPYC).", "r²SCAN relaxation of the glass in our DFT code, 6 runs (136 atoms): 67 to 724 s each on 16 vCPUs (AMD EPYC, Intel Xeon).", "levels of the glass in our DFT code, once with HSE06 and twice with dielectric-dependent PBE0, 6 runs (136 atoms): 313 to 885 s each on 16 vCPUs (AMD EPYC, Intel Xeon).", "melt and quench of the insulator on the channel with PET-MAD, 10 runs (286 atoms): 652 to 2,555 s each on 16 vCPUs (AMD EPYC, Intel Xeon).", "r²SCAN relaxation of the stack in our DFT code, 10 runs (286 atoms): 319 to 867 s each on 16 vCPUs (AMD EPYC, Intel Xeon)."]}